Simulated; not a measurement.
{"formula": "CuGeON", "space_group": "Pmc2_1", "property": "electronic permittivity and Born charges", "method": {"name": "HSE06 perturbation theory, with the ions held, on the structure from r²SCAN", "program": "dft", "known_error": "In our tests of HSE06 on 19 crystals without moments, the electronic permittivity was typically 2% from the measured one, and at worst 35% too low."}, "notes": ["Those differ slightly, which adds to the error of any difference between the runs, and can by itself fail a check.", "The indices and the reflectance, at normal incidence, hold well below the gap and above the vibrations, and the polarisability is by Clausius and Mossotti's relation. A single permittivity is a mean over directions, and the single index and the reflectance follow from the mean electronic permittivity. The principal indices are listed lowest first, and the birefringence is their spread.", "Tensors have x along a and y in the plane of a and b, and a Born tensor is that of the atom at its site's listed position, with a row for each direction of the field.", "The structure's stability wasn't tested in HSE06.", "The remaining notes are on the crystal's structure and ground state.", "r²SCAN puts Cu's and Ag's filled d levels too high, so such a compound's gap is typically 0.6 to 1.1 eV too narrow, and can close."], "caution": "Some of these results are doubtful; see the notes after them.", "structure": {"cell": {"a": 3.066, "b": 6.745, "c": 5.1}, "sites": [["Cu", "2a", 0, 0.0112, 0], ["Ge", "2b", 0.5, 0.3512, 0.3187], ["O", "2b", 0.5, 0.4207, 0.6531], ["N", "2a", 0, 0.2054, 0.2626]], "relaxed_in": "r²SCAN", "starting_structure": "a calculated one from the Open Quantum Materials Database"}, "values": {"electronic_permittivity": 4.52, "refractive_index": 2.13, "principal_refractive_indices": [2.019, 2.107, 2.247], "birefringence": 0.228, "reflectance_below_the_gap": 0.13, "electronic_polarisability_Å3_per_formula_unit": 6.8, "electronic_permittivity_tensor": [[5.05, 0, 0], [0, 4.08, 0], [0, 0, 4.44]], "born_charges_e": [{"site": "Cu", "mean": 0.6, "tensor": [[0.41, 0, 0], [0, 0.65, 0.34], [0, 0.24, 0.73]]}, {"site": "Ge", "mean": 3.48, "tensor": [[3.69, 0, 0], [0, 3.57, 0.42], [0, -0.44, 3.18]]}, {"site": "O", "mean": -2.08, "tensor": [[-1.39, 0, 0], [0, -2.34, -1.06], [0, -0.99, -2.5]]}, {"site": "N", "mean": -2.0, "tensor": [[-2.72, 0, 0], [0, -1.88, -0.14], [0, -0.03, -1.41]]}]}, "ground_state": {"method": "r²SCAN", "program": "dft", "energy_above_hull_meV_per_atom": 102, "magnetic_order": "none"}, "notes_on_the_results": {"notes": ["The field's k-mesh was a little too coarse. So HSE06's response is corrected by two thirds of the change that r²SCAN shows from that mesh to a converged one, since HSE06's electronic permittivity changed by about that share in our tests. Uncorrected, the mean electronic permittivity is 4.45.", "Where the gap without exact exchange is narrow or closed, as it is here, HSE06's electronic permittivity can be far off."]}, "run_times": {"this_property": ["HSE06 single point (8 atoms, 54 k-points): 12 s on 16 vCPUs (AMD EPYC).", "HSE06 DFPT permittivity and Born charges with their ground state (8 atoms, 54 k-points): 5.7 min on 16 vCPUs (AMD EPYC).", "r²SCAN DFPT permittivity and Born charges with their ground state (8 atoms, 54 k-points): 82 s on 4 vCPUs (AMD EPYC).", "r²SCAN DFPT permittivity and Born charges with their ground state (8 atoms, 144 k-points, further k-points of its own for the field's response): 24 s on 16 vCPUs (AMD EPYC).", "Together these used 1.8 vCPU-hours."]}}